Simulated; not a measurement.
{"formula": "La2H2TeS", "space_group": "P-3m1", "property": "spin–orbit splittings at the band edges", "method": {"name": "r²SCAN with spin–orbit coupling", "program": "dft", "known_error": "In our tests on 11 semiconductors with no atom heavier than tellurium, r²SCAN's split-off energies were typically 5% under the measured ones (in Carrier and Wei, arXiv:cond-mat/0403409), while its gaps are usually too narrow, and its spin splittings have had only one test against measurement (Sakano et al., arXiv:1205.3005)."}, "notes": ["The bands, and so the gap, were made self-consistent with spin–orbit coupling, with no atom moved.", "The crystal has an inversion, which with time reversal keeps every level twofold, so no band's spins are split.", "The remaining notes are on the crystal's structure and ground state.", "The gap in r²SCAN is typically 20 to 30% too narrow, by our tests.", "With spin–orbit coupling a gap in r²SCAN is usually too narrow, so it needn't be nearer the real one than the gap without."], "caution": "Some of these results are doubtful; see the notes after them.", "values": {"r²SCAN_gap_without_the_coupling_eV": 2.09, "r²SCAN_gap_with_the_coupling_eV": 1.88, "valence_top_at": "Γ", "conduction_bottom_at": "Γ", "valence_spin_splitting_meV": 0, "valence_spin_splitting_coefficient_α_eV_Å": 0, "conduction_spin_splitting_meV": 0, "conduction_spin_splitting_coefficient_α_eV_Å": 0}, "structure": {"cell": {"a": 4.154, "c": 8.229}, "sites": [["La", "2d", "1/3", "2/3", 0.2735], ["H", "2d", "1/3", "2/3", 0.7305], ["Te", "1a", 0, 0, 0], ["S", "1b", 0, 0, 0.5]], "relaxed_in": "r²SCAN", "starting_structure": "a calculated one from the Alexandria database"}, "ground_state": {"method": "r²SCAN", "program": "dft", "energy_above_hull_meV_per_atom": 15, "magnetic_order": "none"}, "notes_on_the_results": {"notes": ["Without the coupling, the valence edge at Γ has three levels within 320 meV. With it, the second pair of levels there lies 211 meV lower than the first, and the third 749 meV lower. The closest fit to one threefold level has a split-off energy of 581 meV. That doesn't count as a value, since levels so far apart may be unrelated, and fit by chance.", "Without the coupling, the conduction edge isn't a threefold level that lies clear of the other bands, so it gets no split-off energy."]}, "run_times": {"this_property": ["r²SCAN+SOC single point with band energies (6 atoms, 108 k-points, with a search for the band edges over many further k-points): 4 s on 16 vCPUs (Intel Xeon)."]}}